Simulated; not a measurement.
{"formula": "K4PuF10", "space_group": "C2/m", "property": "relaxed structure and formation energy", "method": {"name": "r²SCAN+U (U = 1 eV on Pu)", "program": "dft", "known_error": "On 18 oxides and halides of Np and Pu in our tests, each left out of the fit of its elements' energies, it missed measured formation enthalpies by 0.04 eV per atom on average, but, partly against estimated enthalpies, it put some halides 0.05 to 0.27 too low."}, "notes": ["A learned potential took the relaxation's first steps, and DFT finished it. No distortion of lower symmetry was looked for, except any that an order of spins or orbitals brings, so the crystal may be unstable against one.", "The values with spin–orbit coupling rest on a further run, with no atom moved and the spins started along c. All the others leave it out.", "The hull is built from a list of measured and predicted phases of these elements, in the same method. Most of those were relaxed by a learned potential and then loosely by DFT, which in a few left the potential's cell as it was.", "The energies of the metals with a U, and of O₂, F₂ and Cl₂, each have a shift that is fitted to measured formation enthalpies.", "The density takes Pu's mass number as 244.", "A label such as K1 counts that element's sites, in the structure's order.", "The formation energy is relative to bcc K, Pu's fitted energy and F₂'s fitted energy.", "The moments on plutonium are the spins alone, without the orbital moment, which opposes the spin and is usually as large or larger. The real moments on plutonium, and their order, may be quite different, or they may vanish.", "Plutonium has no stable isotope, so this crystal is radioactive.", "Its gap is called direct or indirect in the zone of the magnetic cell, which is twice as large as the crystal's primitive cell and folds its bands.", "The formation energy isn't corrected for spin–orbit coupling.", "In our tests on NpO₂ and PuO₂, the gap in r²SCAN+U was 0.9 to 1.4 eV too narrow (against the measured gaps in McCleskey et al., J. Appl. Phys. 113, 013515, 2013).", "With spin–orbit coupling a gap in r²SCAN+U is usually too narrow, so it needn't be nearer the real one than the gap without.", "r²SCAN+U can choose the wrong magnetic order, or give one to a crystal that really has none."], "caution": "Some of these results are doubtful; see the notes after them.", "values": {"formation_energy_eV_per_atom": -3.039, "energy_above_hull_meV_per_atom": 19, "band_gap_eV": 1.9, "gap_is_direct": true, "least_direct_gap_eV": 1.9, "density_g_per_cm3": 3.76, "volume_Å3_per_atom": 17.37, "magnetic_order": "antiferromagnetic", "kind_of_order_is_decided_in_this_method": false, "net_moment_μB_per_formula_unit": 0.0, "band_gap_with_spin_orbit_eV": 1.72, "dimensions_of_bonding": 3, "is_polar": false, "nearest_neighbours_Å": {"F–F": 2.0, "Pu–F": 2.17, "K–F": 2.59}, "neighbours": {"K1": "8 F at 2.59 to 2.70 Å [distorted KF₈ cube]", "K2": "8 F at 2.67 to 2.83 Å [distorted KF₈ cube]", "Pu": "8 F (4 at 2.17 and 4 at 2.19 Å) [PuF₈ cube]", "F1": "1 F at 2.00 Å and 4 K (2 at 2.59 and 2 at 2.83 Å)", "F2": "1 Pu at 2.17 Å and 3 K (1 at 2.61, 1 at 2.70 and 1 at 2.74 Å)", "F3": "1 Pu at 2.19 Å and 3 K (1 at 2.66, 1 at 2.67 and 1 at 2.76 Å)"}, "shortest_distances_of_other_pairs_Å": {"K–K": 3.92}, "lowest_mixture_of_other_formulas": [{"formula": "K3PuF8", "space_group": "I4/mmm", "share_of_atoms": 0.8, "formation_energy_eV_per_atom": -3.307, "structure_is_from": "OQMD"}, {"formula": "KF2", "space_group": "I4/mmm", "share_of_atoms": 0.2, "formation_energy_eV_per_atom": -2.062, "structure_is_from": "our own calculations"}], "energy_above_that_mixture_meV_per_atom": 19}, "structure": {"cell": {"a": 13.288, "b": 5.767, "c": 9.312, "beta": 133.07}, "sites": [["K", "4i", 0.2185, 0, 0.8303], ["K", "4i", 0.3919, 0, 0.5912], ["Pu", "2a", 0, 0, 0], ["F", "4h", 0, 0.1738, 0.5], ["F", "8j", 0.0801, 0.2185, 0.9075], ["F", "8j", 0.1668, 0.2152, 0.2485]], "relaxed_in": "r²SCAN+U (U = 1 eV on Pu)", "before_relaxation": {"source": "a calculated one from the Alexandria database", "space_group": "I4/m", "cell": {"a": 9.616, "c": 5.983}, "sites": [["K", "8h", 0.196, 0.4024, 0], ["Pu", "2a", 0, 0, 0], ["F", "4d", 0, 0.5, 0.25], ["F", "16i", 0.0893, 0.1607, 0.2085]]}}, "notes_on_the_results": {"notes": ["The lowest orders lie so close that the rougher and the final runs rank them differently, so the kind of order isn't decided.", "The crystal's relaxation began in space group I4/m with 15 atoms in the primitive cell, and didn't keep that symmetry.", "No other structure of this formula was found to lie lower.", "Against the structure on which the magnetic orders were first compared, the lowest one's relaxation strains the crystal by up to 2.9% and shifts atoms by up to 0.43 Å.", "Occupations of the f shells' natural orbitals, out of 1 for each spin, with U = 1 eV on Pu: Pu, majority 0.98 × 3, 0.22, 0.19 × 2, 0.18 and minority 0.20, 0.12 × 3, 0.06 × 3. These 5f orbitals are found without spin–orbit coupling, which would mix them, so the real states are combinations of them.", "The electrons with a U may settle in several states, and this is the lowest that a search found in this cell."]}, "run_times": {"relaxation_and_ground_state": ["The learned potential PET-OMat, first guess at the structure, which DFT may not use (15 atoms): 9 s on 4 vCPUs (Intel Xeon).", "r²SCAN+U single point, 10 runs (15 atoms): from 16 s (45 k-points, light settings) to 65 s (32 k-points, spin-polarised) on 4 vCPUs (Intel Xeon), summing to 5.5 min.", "r²SCAN+U single point, 28 runs (spin-polarised): from 10 s (30 atoms, 24 k-points, light settings) to 10 min (60 atoms, 48 k-points, light settings) on 16 vCPUs, summing to 53 min.", "r²SCAN+U search for the lowest filling of the orbitals, 3 runs (spin-polarised, light settings): from 44 s (30 atoms, 8 k-points) to 3.8 min (15 atoms, 3×3×3 k-mesh) on 4 vCPUs (Intel Xeon), summing to 5.6 min.", "r²SCAN+U relaxation, 4 runs (spin-polarised): from 2.9 min (15 atoms, 160 k-points, 6 steps) to 62 min (60 atoms, 50 k-points, 10 steps) on 16 vCPUs (Intel Xeon), summing to 94 min.", "r²SCAN+U single point with band energies, 3 runs (30 atoms, spin-polarised): from 51 s (18 k-points, bands at 13 k-points) to 2.8 min (96 k-points, bands at 91 k-points) on 16 vCPUs (Intel Xeon), summing to 5.9 min.", "r²SCAN+U+SOC single point with band energies (30 atoms, 18 k-points, bands at 13 k-points): 7.5 min on 16 vCPUs (Intel Xeon).", "r²SCAN+U+SOC single point with band energies (30 atoms, 18 k-points, with a search for the band edges over many further k-points): 23 min on 32 vCPUs (Intel Xeon).", "Together these used 56 vCPU-hours."]}}